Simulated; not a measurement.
{"formula": "CeY2UO8", "space_group": "Pmmm", "property": "orbital make-up of the electronic states", "method": {"name": "r²SCAN, with Löwdin's projections of the states", "program": "our DFT code", "known_error": "In our tests on 61 crystals, our DFT code and VASP agreed within 0.05 eV on a centre and 1 point on a share nine times in ten, but another choice of orbitals often changes a share by 10 to 60% of itself, and typically moves a centre by 0.1 eV, or by 0.3 for an early metal's d and 0.7 for a metal's p."}, "notes": ["Our DFT code projects the states on free atoms' orbitals, made orthogonal by Löwdin's method, and our own script averages over energy, so counts and shares are approximate.", "A shell's centre is the mean energy of the middle 80% of its filled states, over all its element's atoms, and its marks are the means around their 10% and 90% points. Its count includes its share of the bonds, so a formally empty shell has one too.", "What a shell has below the lowest energy that is counted, as in the 2s bands of N, O and F, is left out, so its count can be short.", "Energies are from the valence-band top, and states are counted down to −12 eV. A shell may have gaps between its marks, so its centre is a mean and needn't be a level. Weight in a distant band can pull a mark far out, and the centre too.", "In reality the 5f states of U are much changed by spin–orbit coupling and by correlation, which are left out, so their figures are only a rough guide.", "The shares of the highest filled and the lowest empty state are means over any states that are degenerate with them. Those within 0.3 eV can differ, since a flatter band nearby can outweigh that state.", "The rest of the states lies in shells that aren't named, such as most elements' outer s, or in no orbital, as between the atoms. Most metals' empty p shells aren't projected on, so their neighbours' counts and shares take in part of that weight.", "The d shells of Ce, Y and U are wide enough to take in part of the neighbours' states, so their weight in the filled states can be too high.", "These states are calculated without spin–orbit coupling, which would split Ce 4f.", "The remaining notes are on the crystal's structure and ground state.", "Where empty 5f levels set the gap, that in r²SCAN can be far narrower than a hybrid functional's, and we haven't tested it against measurement."], "values": {"filled_shells": {"Ce 5d": {"electrons_per_atom": 1.3, "centre_eV": -2.96, "lower_mark_eV": -4.1, "upper_mark_eV": -1.3}, "Ce 4f": {"electrons_per_atom": 0.9, "centre_eV": -1.36, "lower_mark_eV": -2.7, "upper_mark_eV": -0.6}, "Y 4d": {"electrons_per_atom": 1.1, "centre_eV": -2.83, "lower_mark_eV": -4.2, "upper_mark_eV": -1.2}, "U 6d": {"electrons_per_atom": 1.5, "centre_eV": -3.89, "lower_mark_eV": -4.6, "upper_mark_eV": -2.2}, "U 5f": {"electrons_per_atom": 2.4, "centre_eV": -2.11, "lower_mark_eV": -3.5, "upper_mark_eV": -1.0}, "O 2p": {"electrons_per_atom": 4.7, "centre_eV": -2.21, "lower_mark_eV": -4.0, "upper_mark_eV": -0.7}}, "shares_within_0.3_eV_of_the_valence_band_top_percent": {"O 2p": 97, "Y 4d": 1, "the rest": 1}, "shares_within_0.3_eV_of_the_conduction_band_bottom_percent": {"U 5f": 53, "Ce 4f": 42, "O 2p": 3, "Y 4d": 1, "the rest": 1}, "shares_of_the_highest_filled_state_percent": {"O 2p": 99, "the rest": 1}, "shares_of_the_lowest_empty_state_percent": {"U 5f": 94, "Ce 4f": 2, "O 2p": 1, "Y 4d": 1, "the rest": 1}}, "structure": {"cell": {"a": 3.79, "b": 5.347, "c": 7.529}, "sites": [["Ce", "1a", 0, 0, 0], ["Y", "2t", 0.5, 0.5, 0.25], ["U", "1c", 0, 0, 0.5], ["O", "2o", 0.5, 0.2488, 0], ["O", "2p", 0.5, 0.2317, 0.5], ["O", "4u", 0, 0.2399, 0.2692]], "relaxed_in": "r²SCAN", "starting_structure": "a calculated one from the Alexandria database"}, "ground_state": {"method": "r²SCAN", "program": "our DFT code", "energy_above_hull_meV_per_atom": 8, "magnetic_order": "none"}, "run_times": {"this_property": ["Our DFT code, r²SCAN single point with density of states (12 atoms, 140 k-points, 1,320-point k-mesh for the density of states): 26 s on 16 vCPUs (Intel Xeon)."]}}